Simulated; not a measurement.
{"formula": "CuGaSe2", "space_group": "I-42d", "property": "Seebeck coefficient against doping and temperature", "of": {"carriers": "electrons"}, "method": {"name": "Boltzmann equation at a constant relaxation time, on HSE06's bands with spin–orbit coupling, as our own script fitted them to its levels and r²SCAN's", "program": "The DFT code and BoltzTraP2 26.3.1", "known_error": "In our tests on 16 doped crystals with gaps under 1 eV in r²SCAN, it missed 66 measured coefficients by 20 μV/K in the median, and nine in ten by under 70."}, "notes": ["BoltzTraP2 interpolated the bands from 167 k-points that symmetry leaves distinct, and misses further points near the edges by about 1 meV.", "Each mass is that of one parabolic band with as many electrons and the same conductivity or Seebeck coefficient.", "The values without an axis are for grains of all orientations side by side.", "While one sign of carrier conducts, the coefficient depends on how the relaxation time changes with energy, and not on its length. The second set of values has scattering in proportion to the density of states, which in doped crystals missed measurements by more, nearly always falling short, and sometimes had the wrong sign.", "The highest power factor is sought among the dopings of 10¹⁷ to 10²¹ per cm³ that give the coefficient the carriers' own sign, and leave the Fermi level within 0.5 eV of the gap.", "Doping only moves the Fermi level in the static crystal's bands, which is crude at 10²¹ per cm³. Phonon drag and polarons are left out, and whether the crystal can be so doped or so heated isn't calculated.", "The remaining notes are on the crystal's structure and ground state.", "r²SCAN puts Cu's and Ag's filled d levels too high, so such a compound's gap is typically 0.6 to 1.1 eV too narrow, and can close."], "caution": "Some of these results are doubtful; see the notes after them.", "structure": {"cell": {"a": 5.608, "c": 11.097}, "sites": [["Cu", "4a", 0, 0, 0], ["Ga", "4b", 0, 0, 0.5], ["Se", "8d", 0.2464, 0.25, 0.125]], "relaxed_in": "r²SCAN", "starting_structure": "a measured one from the Crystallography Open Database"}, "values": {"net_doping_per_cm3": [1e+18, 1e+19, 1e+20, 1e+21], "seebeck_coefficient_microvolt_per_K": {"300 K": [-222, -76, -22, null], "600 K": [-312, -138, -44, null], "900 K": [-369, -186, -68, null]}, "seebeck_coefficient_with_scattering_by_density_of_states_microvolt_per_K": {"300 K": [-172, -41, -1, null], "600 K": [-253, -85, -4, null], "900 K": [-305, -123, -9, null]}, "seebeck_coefficient_by_axis_microvolt_per_K": {"a": {"300 K": [-221, -76, -22, null], "600 K": [-312, -138, -44, null], "900 K": [-369, -186, -69, null]}, "c": {"300 K": [-222, -75, -21, null], "600 K": [-311, -137, -43, null], "900 K": [-368, -185, -67, null]}}, "conductivity_over_relaxation_time_1e18_per_ohm_m_s": {"300 K": [0.23, 2.0, 13, null], "600 K": [0.21, 1.9, 12, null], "900 K": [0.19, 1.8, 12, null]}, "conductivity_over_relaxation_time_by_axis_1e18_per_ohm_m_s": {"a": {"300 K": [0.23, 2.0, 13, null], "600 K": [0.21, 1.9, 12, null], "900 K": [0.19, 1.7, 12, null]}, "c": {"300 K": [0.23, 2.0, 13, null], "600 K": [0.21, 1.9, 12, null], "900 K": [0.19, 1.8, 12, null]}}, "undoped_seebeck_coefficient_microvolt_per_K": {"900 K": -490}, "undoped_seebeck_coefficient_with_scattering_by_density_of_states_microvolt_per_K": {"900 K": -723}, "undoped_seebeck_coefficient_by_axis_microvolt_per_K": {"a": {"900 K": -495}, "c": {"900 K": -480}}, "undoped_conductivity_over_relaxation_time_1e18_per_ohm_m_s": {"900 K": 0.0015}, "undoped_conductivity_over_relaxation_time_by_axis_1e18_per_ohm_m_s": {"a": {"900 K": 0.0015}, "c": {"900 K": 0.0015}}, "undoped_carriers_of_each_sign_per_cm3": {"900 K": 6600000000000000.0}, "fermi_level_above_the_conduction_band_bottom_eV": {"300 K": [0.01, 0.13, 0.48, null], "600 K": [-0.05, 0.11, 0.47, null], "900 K": [-0.14, 0.08, 0.45, null]}, "conductivity_mass_in_electron_masses": {"300 K": [0.12, 0.14, 0.22, null], "600 K": [0.14, 0.15, 0.23, null], "900 K": [0.15, 0.16, 0.24, null]}, "seebeck_mass_in_electron_masses": {"300 K": [0.12, 0.12, 0.16, null], "600 K": [0.12, 0.13, 0.16, null], "900 K": [0.13, 0.13, 0.17, null]}, "highest_power_factor_over_relaxation_time_1e10_W_per_m_K2_s": {"300 K": 1.3, "600 K": 3.6, "900 K": 6.4}, "doping_at_that_power_factor_per_cm3": {"300 K": 3e+18, "600 K": 1e+19, "900 K": 2e+19}, "seebeck_coefficient_at_that_power_factor_microvolt_per_K": {"300 K": -136, "600 K": -138, "900 K": -135}, "gap_of_these_bands_eV": 1.3}, "ground_state": {"method": "r²SCAN", "program": "dft", "energy_above_hull_meV_per_atom": 0, "magnetic_order": "none"}, "notes_on_the_results": {"notes": ["The bands are r²SCAN's, corrected by a fit to HSE06's own levels at 36 k-points. Near the edges the fit misses a point that is left out of it by about 5 meV, on average.", "The bands have a gap of 1.30 eV, against a gap of 0.54 eV in r²SCAN with spin–orbit coupling.", "Within 0.3 eV of their bottom, the conduction bands have minima at Γ (one valley).", "The undoped values hang on the gap, and the coefficient above all on the assumption that electrons and holes have the same relaxation time. At 900 K they hold only for a perfect crystal, since a real one's defects can outnumber so few carriers. At 300 and 600 K the gap is too wide for the sums to give them.", "A null Seebeck coefficient at one doping is where the Fermi level would lie over 0.5 eV beyond the gap, which wasn't calculated."]}, "run_times": {"this_property": ["r²SCAN+SOC single point with band energies, 4 runs (8 atoms, 5×5×5 k-mesh): from 18 s (bands at 16 k-points) to 90 s (bands at 30 k-points) on 16 vCPUs, summing to 3.5 min.", "r²SCAN+SOC single point with band energies, 4 runs (8 atoms, 5×5×5 k-mesh): from 39 s (bands at 3 k-points) to 64 s (bands at 6 k-points) on 4 vCPUs, summing to 3.7 min.", "Gaussian-process model of a hybrid's correction to the bands, 3 runs: 1 to 2 s each on 4 vCPUs, summing to 4 s.", "HSE06+SOC single point with band energies, 2 runs (8 atoms, 3×3×3 k-mesh, light settings): 6.8 min (bands at 18 k-points) and 11 min (bands at 12 k-points) on 16 vCPUs.", "BoltzTraP2, band interpolation and Boltzmann transport (8 atoms, 12 bands, 167 irreducible k-points): 12 s on 4 vCPUs (AMD EPYC).", "BoltzTraP2, band interpolation and search for valleys (8 atoms, 12 bands, 167 irreducible k-points): 11 s on 4 vCPUs (AMD EPYC).", "Together these used 5.9 vCPU-hours."]}}